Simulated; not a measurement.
{"formula": "ZnZrN2", "space_group": "P3m1", "property": "point defect", "of": {"defect": "Zr vacancy"}, "method": {"name": "r²SCAN supercell at one k-point, searched from several starting structures in PBEsol, corrected for its size, and set against HSE06's band edges", "program": "VASP 6.6.1, with our DFT code for the band edges and the permittivity, and pydefect 0.10.1 for the correction", "known_error": "This sort of defect wasn't checked systematically, but donors' levels deeper than 0.1 eV were 0.4 eV from measured ones on average, and anion vacancies' 0.6 eV; formation energies were 0.5 eV off for Schottky and Frenkel pairs, nearly all in halides, and a like calculation of neutral oxygen vacancies was 0.8 eV off."}, "notes": ["Charges from +4 to −4 were calculated, in a supercell of 72 atoms whose images lie 9.8 Å apart. There, at one mean-value k-point, away from Γ, VASP relaxed 64 defect structures with PBEsol, and then, with r²SCAN, the best at each charge that the defect held. A relaxation stops, often at its first step in the second functional, once it is predicted to gain under 4 meV more in the first or 8 meV in the second, and that gain is counted. One that runs out of steps may have up to 50 meV left. The size correction (after Kumagai and Oba) uses a static permittivity of 14 to 48 by axis.", "At a charge of −2 or above, the vacancy's holes can bond the anions around it in many ways. So further starting structures brought those anions together, or moved one towards the empty site. The most promising new structures, if any, were also relaxed in r²SCAN, and count where it finds them clearly lower. A still lower one isn't ruled out.", "The remaining notes are on the crystal's structure and ground state.", "The gap in r²SCAN is typically 20 to 30% too narrow, by our tests."], "caution": "Some of these results are doubtful; see the notes after them.", "values": {"host_band_gap_eV": 3.21, "stable_charges": [4, 2, -4], "further_charges_may_be_stable": true, "transition_levels": [{"charges": "+4/+2", "above_valence_band_eV": 0.45, "below_conduction_band_eV": 2.76}, {"charges": "+2/-4", "above_valence_band_eV": 1.19, "below_conduction_band_eV": 2.02}], "formation_energy_with_fermi_level_at_valence_band_top_eV": {"+4": 2.71, "+2": 3.61, "+1": 5.19, "0": 6.55, "-4": null}, "formation_energy_with_fermi_level_in_mid_gap_eV": null, "growth_for_these_energies": {"chemical_potentials_from_elements_at_0_K_eV": {"Zr": -3.66}, "in_equilibrium_with": ["elemental Zn", "solid Zr₃N₄ from the Materials Project"]}}, "structure": {"cell": {"a": 3.279, "c": 5.274}, "sites": [["Zn", "1a", 0, 0, 0], ["Zr", "1b", "1/3", "2/3", 0.4479], ["N", "1a", 0, 0, 0.6332], ["N", "1c", "2/3", "1/3", 0.1898]], "relaxed_in": "r²SCAN", "starting_structure": "a calculated one from the Materials Project"}, "ground_state": {"method": "r²SCAN", "program": "our DFT code", "energy_above_hull_meV_per_atom": 0, "magnetic_order": "none"}, "notes_on_the_results": {"notes": ["Aligned by the mean electrostatic potential, HSE06's valence-band top lies 0.52 eV below r²SCAN's, and its conduction-band bottom 0.21 eV above r²SCAN's, whose gap is 2.48 eV with the supercell's settings. Unless it is said below, a deep level stays put while those edges move, so its depth changes by that edge's shift.", "The level (+4/+2) is where those two charges cross, but the charge +3 may be stable between them, since its electron might trap itself in so polar a crystal, and no distortion that would trap it was calculated. The charge of +2 may not be stable at all, since the state at a charge of +3 may lie lower. The level (+2/−4) is where those two charges cross, but the charge −1 may be stable between them, since its hole might trap itself in so polar a crystal, and no distortion that would trap it was calculated. The charge of +2 may not be stable at all, since the state at a charge of −1 may lie lower.", "At a charge of −4, its 6 nearest N (at first 2.13 to 2.33 Å away) move about 0.2 Å outwards. At a charge of +2, one N atom nearby moves 1.9 Å, and then has 2 N at 1.32 Å. At a charge of +4, one N atom nearby moves 2.5 Å, into the empty site, and then has 2 N at 1.19 Å.", "At a charge of 0 it or the atoms near it can rearrange, but the best such structure that was found misses being stable by 0.56 eV where it comes nearest: one Zn atom nearby moves 3.2 Å, into the empty site, and then has 3 N at 1.91 to 1.93 Å, and 3 atoms have between them formed 2 N–N bonds of 1.52 Å.", "By these energies the crystal can't form from N₂ at 1000 K and 1 bar (−1.03 eV for N), so the growth that needs the least of that gas is taken, whether or not it is the best.", "At a charge of +2 the defect can capture an electron from the conduction-band bottom, which frees 1.62 eV. Its luminescence isn't settled, since the defect has no clear centre, which the size correction needs for a change of charge with the atoms held, so these numbers are only for information. The atoms then move, by 2.5 amu^½ Å in mass-weighted distance, and give 0.66 eV to phonons, so the emission peaks at 0.96 eV. Of that relaxation, 0.25 eV is the correction for the cell's size, mostly for the ions' polarisation beyond it. The motion and its forces are only those within the cell. By the forces that set off that motion, the phonons' mean energy is 51 meV, and so the Huang–Rhys factor is 13. That makes the band 0.43 eV wide at half its height in the cold, and 0.50 eV at 300 K. The two states' parabolas cross 0.35 eV up, which is the classical barrier to capture without light. Any error in HSE06's gap passes into these energies. This capture is at the level (+2/+1), 1.59 eV above the valence-band top and 1.62 eV below the conduction-band bottom. That isn't among the levels above, since the state at a charge of +1 misses being stable by 0.39 eV where it comes nearest. In that state, with one unpaired electron and 49% of the atoms' spin on one N, one N atom nearby moves 1.8 Å towards the site, and then has 2 N at 1.40 Å. Stiff modes rule the phonons' mean energy, so the Huang–Rhys factor is a lower bound. In our tests in GaN, this method's emission peaks were 0.15 to 0.9 eV too low.", "Where this defect's charge is +4, +2 or +1, an atom has left its site, or a carrier lies some way off, so the defect has no clear centre. The size correction's point charge is then put at whichever of several places, among the defect's parts, makes the correction largest. One point charge describes so extended a defect only roughly, so those energies and their levels are less sure.", "States at a charge of +3 and −1 aren't counted, since this method can't put a further, loosely held hole on the same footing as the trapped first one.", "With the Fermi level at the conduction-band bottom, Zn on Zr's site and a distant vacancy of Zn together cost 1.3 eV less, so there this vacancy may turn into such a pair.", "With the Fermi level at the valence-band top, the formation energy is 9.60 eV at a charge of −2 and 10.00 eV at −3. By these runs those charges are never stable.", "With the Fermi level near enough to the conduction-band bottom its energy is below zero, so it would form until it had pushed the Fermi level back.", "The size correction reaches 2.2 eV, so the energy at a charge of −4 is less sure. The level (+4/+2) lies inside r²SCAN's own valence band, and would leave the gap if it moved with that edge to HSE06's. Only the nearest neighbours are listed, so longer bonds may be left out. HSE06 often makes so wide a gap too narrow, by a few tenths of an eV or, in the widest, by over 2 eV, so levels may lie further from one edge or both than is given, and one just inside the true gap may be missed. The edges' error also passes into the formation energies of charged states, and of those with a shallow or localised carrier.", "Separate calculations, on this crystal or similar ones, suggest that, at a charge of −3 or −4, the vacancy may have a lower structure than this search found, in which an atom of another element has left its own site for the empty one. So the values that this is estimated to change most aren't given, and others may be off by some tenths of an eV. The other values and notes are for the structures that were found, which may persist behind a barrier that wasn't calculated."]}, "run_times": {"this_property": ["Our DFT code, r²SCAN single point (4 atoms, 240 k-points): 5 s on 4 vCPUs (AMD EPYC).", "Our DFT code, HSE06 single point with band energies, 2 runs (4 atoms, 240 k-points): 15 s (bands at 1 k-point) and 16 s (bands at 2 k-points) on 16 vCPUs (AMD EPYC).", "Our DFT code, r²SCAN single point with band energies (4 atoms, 450 k-points, bands at 4 k-points): 5 s on 4 vCPUs (AMD EPYC).", "Our DFT code, r²SCAN DFPT Γ-point phonons, permittivity and Born charges with their ground state (4 atoms, 240 k-points, further k-points of its own for the field's response): 20 s on 4 vCPUs (AMD EPYC).", "pydefect, finite-size charge corrections, 72 runs: 2 to 9 s each on 4 vCPUs, summing to 3.1 min.", "Its runs, timed or not, include those on the perfect crystal, and any on an element, but not those behind its hull of competing phases."]}}